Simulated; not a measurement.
{"material": "amorphous SiO₂/largely crystalline HfO₂ with an oxide layer of 75% Mo and 25% Pb", "family": "dipole layers between amorphous silica and largely crystalline hafnia", "design": {"dopant": "Mo", "codopant": "Pb", "share": 25}, "added_cations_1e14_per_cm2": {"Mo": 5.44, "Pb": 1.81}, "method": "Learned potentials made this structure. NEP89 quenched the two films, and PET-MAD relaxed them, and then, with every mass set to 25 u, melted the middle of the stack at 5000 K, held it at 3200 K for 4.5 ps, cooled it to 1400 K in 9 ps and then to 100 K, and relaxed it. r²SCAN at 500 eV (PAW, Γ point, dipole correction) then relaxed it for up to 12 steps, towards 0.12 eV/Å. Atoms tagged 0 stayed where the potentials put them, and those tagged 2 moved as one body. The undoped stacks' and crystalline oxides' values were calculated beforehand in the DFT code, with the same PAW files. A threshold shift is the vacuum step of a blank, which is the same stack with a layer of HfO₂, less this stack's.", "check_against_measurements": "This method missed its check: for six elements, differences between mean shifts were 0.32 V off, where 0.25 was allowed and predicting no change gives 0.44. That supports a large change's direction, and not its size. The other quantities are unchecked. No measured shift was compared for Mo. No measured shift was compared for Pb.", "limits": "There is no silicon channel, gate metal or fixed charge, and the layer was put at the interface by hand. The potentials have no explicit long-range electrostatics. PET-MAD's energies favour large dipoles more than r²SCAN's do, so it probably exaggerates differences between layers. The slab's free faces can set its gap. The melt's height is fixed by an assumed volume for each oxide, which the added thickness mostly repeats.", "note": "This is one small glass. Its step scatters from glass to glass by 0.6 to 1.2 V, depending on the layer, so only the mean of many is a prediction. A state's shares are as the DFT code divides it among the atoms, and another division would give other shares.", "zero_of_the_shifts": "The blank only adds HfO₂ to HfO₂, which should shift nothing, yet its vacuum step lies 0.26 ± 0.05 V from that of the stack with no layer, for an unknown cause. So the zero of these shifts is unsure by about that much, and those from the blank were mostly more negative than the measured ones.", "threshold_shift_of_all_cells_V": {"mean": -0.467, "standard_error": 0.072, "cells": 124, "mean_from_the_stack_with_no_layer": -0.209}, "r2SCAN": {"vacuum_step_hafnia_less_silica_eV": -1.08, "slab_gap_eV": 2.272, "highest_filled_state_shares": {"Si": 0.0, "O": 0.94, "Hf": 0.05, "Pb": 0.01, "Mo": 0.0}, "lowest_empty_state_shares": {"Si": 0.01, "O": 0.36, "Hf": 0.02, "Pb": 0.01, "Mo": 0.6}, "threshold_shift_V": -0.187, "largest_force_left_eV_per_angstrom": 0.092, "dopants": {"Mo": {"effective_coordination_number": 4.1, "oxygen_bond_angstrom": 1.802, "share_of_its_oxygens_on_Si": 0.19, "share_of_its_oxygens_on_Hf": 0.5}, "Pb": {"effective_coordination_number": 3.53, "oxygen_bond_angstrom": 2.364, "share_of_its_oxygens_on_Si": 0.14, "share_of_its_oxygens_on_Hf": 0.29}}, "Si_O_Si_bridges": 44, "oxygens_on_one_Si": 9, "O_O_bonds": 0}, "structure_from_the_learned_potentials": {"cell_angstrom": [10.5, 10.5, 31.0], "elements": "Si O Si O O O O O O Si O O Si O O O Si O O O Si O O O Si O O O O O Si O Si Si Si Si Si Si O O O O O Si Si O O O Si O O Si O Si Si O O Si O Si O O O O Si O O O O O Si O O O O Hf O O O O Hf O O Hf O Hf Hf O O O O O Hf O Hf O Hf O Hf Hf Hf O Hf O Hf O Hf O Hf O O Hf O O Hf O Hf O O O O O O Hf Hf Hf Hf O O O O Hf O O O O O O O O O Hf O O Pb Mo Mo O Pb O Mo O O O O O Mo O O O O O O O O Mo O O O O Mo O", "tags": "1101011001111011100000001111101011110001110010010010100110011011100100011222211212221212111121121112121222112221121122111211122112222222111122121111111111111111111111111111", "positions_angstrom": [[8.819, 3.79, 12.779], [10.091, 0.696, 11.519], [9.562, 9.841, 6.715], [0.561, 6.39, 11.84], [8.583, 8.67, 6.107], [10.129, 3.687, 11.804], [1.637, 1.824, 12.268], [3.155, 3.699, 8.27], [9.185, 4.072, 6.01], [1.936, 5.834, 12.508], [2.172, 10.259, 10.604], [0.475, 8.941, 11.983], [7.859, 7.473, 9.786], [2.905, 9.26, 8.003], [4.027, 8.248, 10.192], [6.091, 3.63, 10.198], [2.644, 8.99, 9.629], [1.441, 1.63, 7.706], [7.373, 2.01, 6.19], [2.531, 6.176, 7.72], [7.741, 3.559, 6.641], [5.068, 5.57, 8.0], [2.299, 7.861, 5.779], [6.284, 1.317, 8.461], [1.068, 10.499, 11.875], [1.271, 2.854, 9.958], [9.421, 7.7, 10.12], [5.368, 3.699, 16.054], [7.64, 10.379, 12.305], [8.574, 0.166, 7.732], [7.233, 8.829, 12.368], [7.752, 3.458, 8.297], [4.108, 6.8, 10.944], [6.98, 2.516, 9.374], [5.536, 2.847, 17.409], [8.551, 1.114, 11.789], [7.122, 0.737, 7.205], [2.515, 6.272, 6.102], [0.587, 4.054, 7.725], [1.612, 10.442, 13.52], [8.405, 2.228, 12.971], [3.405, 5.641, 10.065], [2.121, 0.061, 5.802], [1.067, 1.28, 6.137], [6.662, 5.026, 10.859], [4.037, 5.784, 5.625], [10.129, 0.573, 5.802], [1.461, 7.887, 9.798], [3.575, 5.255, 8.554], [0.416, 9.106, 7.227], [6.973, 3.023, 18.153], [7.108, 8.424, 6.806], [7.593, 4.615, 12.116], [5.492, 5.781, 6.439], [1.964, 9.177, 6.677], [6.988, 8.304, 10.875], [6.085, 8.496, 13.444], [1.657, 3.068, 8.442], [7.347, 8.009, 8.365], [1.125, 3.186, 11.496], [7.581, 5.881, 9.836], [6.373, 9.893, 6.646], [3.123, 6.888, 12.219], [2.161, 4.326, 11.962], [0.316, 7.737, 10.935], [0.985, 2.749, 5.428], [1.237, 5.369, 5.554], [7.945, 1.764, 10.429], [6.233, 7.219, 6.173], [6.572, 4.59, 6.113], [0.334, 4.105, 6.125], [5.514, 6.088, 11.311], [10.232, 4.983, 17.032], [2.243, 8.135, 23.752], [0.48, 3.202, 25.567], [3.992, 7.021, 24.039], [5.738, 5.615, 23.553], [0.507, 1.54, 21.882], [9.364, 7.533, 19.914], [7.496, 0.395, 25.504], [5.729, 10.493, 21.382], [3.988, 3.206, 25.565], [0.486, 0.393, 25.51], [3.986, 1.77, 24.04], [5.904, 8.958, 16.287], [0.492, 7.019, 24.045], [0.218, 3.142, 20.62], [7.484, 3.204, 25.563], [3.58, 8.4, 18.0], [9.228, 4.536, 14.137], [0.195, 9.676, 20.985], [5.714, 3.991, 20.772], [9.234, 4.354, 25.14], [2.043, 8.555, 20.176], [5.738, 5.834, 21.416], [2.23, 0.358, 23.555], [9.092, 0.272, 21.457], [2.287, 4.69, 16.429], [7.28, 2.8, 20.143], [2.234, 4.353, 25.14], [2.178, 10.383, 21.359], [5.736, 2.886, 23.745], [2.024, 5.593, 21.47], [3.984, 5.645, 25.506], [0.482, 1.768, 24.038], [3.998, 8.454, 25.567], [9.443, 5.885, 21.42], [2.899, 6.226, 19.494], [5.737, 4.355, 25.134], [7.492, 8.454, 25.565], [5.742, 8.138, 23.743], [0.349, 4.892, 15.216], [2.478, 3.742, 20.782], [9.235, 5.614, 23.559], [3.83, 2.431, 20.146], [3.739, 8.437, 14.687], [9.245, 9.606, 25.136], [9.246, 8.136, 23.752], [3.984, 1.337, 21.94], [4.93, 6.001, 13.939], [7.525, 6.569, 21.885], [0.497, 8.451, 25.572], [4.074, 9.281, 21.1], [3.929, 4.763, 15.293], [1.304, 5.028, 18.194], [7.487, 1.77, 24.034], [5.745, 9.603, 25.135], [9.166, 1.646, 19.865], [3.899, 6.545, 21.916], [5.739, 0.362, 23.553], [7.483, 5.647, 25.512], [7.492, 7.021, 24.039], [3.989, 0.395, 25.508], [2.233, 2.882, 23.755], [9.24, 0.361, 23.549], [2.228, 5.61, 23.557], [5.444, 7.015, 19.796], [4.62, 6.483, 16.31], [0.815, 3.108, 18.677], [4.271, 3.177, 18.354], [0.486, 5.643, 25.517], [2.243, 9.604, 25.14], [5.714, 1.413, 19.975], [9.234, 2.888, 23.747], [9.879, 1.496, 17.64], [2.003, 1.743, 14.332], [8.759, 7.733, 14.753], [3.381, 2.849, 14.298], [1.666, 8.992, 15.475], [8.532, 7.951, 12.946], [5.188, 7.496, 14.914], [2.206, 0.802, 15.806], [1.977, 5.618, 14.119], [7.307, 6.96, 15.368], [10.468, 9.762, 18.259], [2.475, 1.014, 19.823], [3.83, 7.845, 19.577], [8.752, 4.121, 20.621], [5.387, 1.222, 17.013], [0.577, 6.989, 21.981], [0.922, 7.241, 18.101], [10.333, 6.93, 15.048], [5.624, 9.507, 19.123], [0.394, 4.403, 22.157], [7.51, 9.625, 21.32], [0.292, 8.392, 19.307], [8.984, 9.282, 15.422], [0.656, 2.794, 14.77], [7.479, 1.674, 21.913], [7.818, 10.484, 17.763], [6.152, 10.141, 17.572], [0.451, 5.366, 19.985]]}, "structure_after_r2SCAN": {"cell_angstrom": [10.5, 10.5, 31.0], "elements": "Si O Si O O O O O O Si O O Si O O O Si O O O Si O O O Si O O O O O Si O Si Si Si Si Si Si O O O O O Si Si O O O Si O O Si O Si Si O O Si O Si O O O O Si O O O O O Si O O O O Hf O O O O Hf O O Hf O Hf Hf O O O O O Hf O Hf O Hf O Hf Hf Hf O Hf O Hf O Hf O Hf O O Hf O O Hf O Hf O O O O O O Hf Hf Hf Hf O O O O Hf O O O O O O O O O Hf O O Pb Mo Mo O Pb O Mo O O O O O Mo O O O O O O O O Mo O O O O Mo O", "tags": "1101011001111011100000001111101011110001110010010010100110011011100100011222211212221212111121121112121222112221121122111211122112222222111122121111111111111111111111111111", "positions_angstrom": [[8.796, 3.786, 12.768], [10.08, 0.729, 11.475], [9.562, 9.841, 6.715], [0.528, 6.424, 11.878], [8.583, 8.67, 6.107], [10.091, 3.702, 11.772], [1.623, 1.862, 12.265], [3.155, 3.699, 8.27], [9.185, 4.072, 6.01], [1.88, 5.852, 12.575], [2.16, 10.264, 10.594], [0.423, 8.966, 11.951], [7.835, 7.468, 9.795], [2.905, 9.26, 8.003], [3.999, 8.232, 10.214], [6.056, 3.63, 10.178], [2.633, 8.986, 9.631], [1.441, 1.63, 7.706], [7.373, 2.01, 6.19], [2.531, 6.176, 7.72], [7.741, 3.559, 6.641], [5.068, 5.57, 8.0], [2.299, 7.861, 5.779], [6.284, 1.317, 8.461], [1.04, 10.512, 11.847], [1.275, 2.886, 9.962], [9.404, 7.675, 10.107], [5.012, 3.644, 16.312], [7.674, 10.345, 12.331], [8.574, 0.166, 7.732], [7.235, 8.799, 12.419], [7.752, 3.458, 8.297], [4.072, 6.782, 10.971], [6.966, 2.521, 9.372], [5.132, 2.724, 17.633], [8.537, 1.106, 11.791], [7.122, 0.737, 7.205], [2.515, 6.272, 6.102], [0.587, 4.054, 7.725], [1.563, 10.466, 13.485], [8.412, 2.217, 12.978], [3.388, 5.631, 10.068], [2.121, 0.061, 5.802], [1.067, 1.28, 6.137], [6.62, 5.015, 10.867], [4.037, 5.784, 5.625], [10.129, 0.573, 5.802], [1.446, 7.885, 9.802], [3.575, 5.255, 8.554], [0.416, 9.106, 7.227], [6.556, 2.899, 18.396], [7.108, 8.424, 6.806], [7.552, 4.583, 12.111], [5.492, 5.781, 6.439], [1.964, 9.177, 6.677], [6.989, 8.286, 10.916], [6.076, 8.476, 13.494], [1.657, 3.068, 8.442], [7.347, 8.009, 8.365], [1.1, 3.221, 11.496], [7.528, 5.884, 9.848], [6.373, 9.893, 6.646], [3.089, 6.875, 12.249], [2.112, 4.359, 12.006], [0.289, 7.737, 10.931], [0.985, 2.749, 5.428], [1.237, 5.369, 5.554], [7.905, 1.761, 10.445], [6.233, 7.219, 6.173], [6.572, 4.59, 6.113], [0.334, 4.105, 6.125], [5.474, 6.067, 11.353], [9.994, 4.804, 17.093], [1.827, 7.933, 23.965], [0.064, 2.999, 25.78], [3.576, 6.819, 24.252], [5.321, 5.412, 23.766], [0.101, 1.362, 22.092], [8.97, 7.35, 20.115], [7.08, 0.192, 25.717], [5.352, 10.329, 21.591], [3.572, 3.003, 25.779], [0.07, 0.19, 25.723], [3.569, 1.568, 24.254], [5.687, 8.896, 16.419], [0.076, 6.816, 24.259], [-0.166, 2.967, 20.801], [7.068, 3.002, 25.776], [3.255, 8.227, 18.238], [9.198, 4.55, 14.114], [-0.209, 9.488, 21.211], [5.319, 3.813, 20.999], [8.818, 4.152, 25.354], [1.645, 8.366, 20.396], [5.332, 5.647, 21.64], [1.814, 0.156, 23.769], [8.706, 0.104, 21.667], [2.069, 4.749, 16.58], [6.884, 2.635, 20.357], [1.818, 4.151, 25.354], [1.779, 10.195, 21.568], [5.32, 2.684, 23.959], [1.62, 5.415, 21.675], [3.568, 5.443, 25.72], [0.066, 1.566, 24.252], [3.582, 8.251, 25.78], [9.032, 5.699, 21.614], [2.522, 6.036, 19.708], [5.321, 4.153, 25.348], [7.075, 8.252, 25.778], [5.326, 7.936, 23.957], [0.229, 4.883, 15.322], [2.088, 3.554, 21.025], [8.819, 5.412, 23.773], [3.413, 2.24, 20.358], [3.692, 8.459, 14.639], [8.829, 9.404, 25.35], [8.829, 7.934, 23.965], [3.564, 1.136, 22.143], [4.83, 5.963, 14.04], [7.115, 6.373, 22.103], [0.08, 8.249, 25.786], [3.706, 9.096, 21.279], [3.731, 4.814, 15.454], [0.969, 4.873, 18.372], [7.071, 1.568, 24.248], [5.328, 9.401, 25.349], [8.783, 1.482, 20.07], [3.494, 6.371, 22.124], [5.323, 0.159, 23.766], [7.067, 5.444, 25.726], [7.076, 6.819, 24.253], [3.572, 0.192, 25.722], [1.817, 2.68, 23.968], [8.824, 0.159, 23.762], [1.812, 5.408, 23.77], [5.074, 6.836, 20.009], [4.454, 6.52, 16.382], [0.474, 2.954, 18.861], [3.844, 3.007, 18.567], [0.07, 5.441, 25.731], [1.827, 9.401, 25.354], [5.305, 1.248, 20.186], [8.818, 2.686, 23.96], [9.519, 1.324, 17.843], [1.965, 1.793, 14.303], [8.626, 7.702, 14.847], [3.286, 2.956, 14.295], [1.652, 9.038, 15.367], [8.513, 7.904, 13.019], [5.108, 7.475, 14.967], [2.264, 0.798, 15.722], [1.875, 5.649, 14.191], [7.164, 6.914, 15.444], [10.064, 9.591, 18.5], [2.064, 0.814, 20.024], [3.459, 7.653, 19.811], [8.35, 3.952, 20.806], [5.022, 1.104, 17.204], [0.167, 6.791, 22.191], [0.538, 7.058, 18.326], [10.184, 6.913, 15.238], [5.319, 9.372, 19.285], [-0.028, 4.224, 22.341], [7.123, 9.457, 21.521], [-0.1, 8.209, 19.518], [8.77, 9.265, 15.492], [0.605, 2.787, 14.81], [7.063, 1.485, 22.119], [7.49, 10.443, 17.975], [5.839, 10.044, 17.758], [0.073, 5.165, 20.159]]}, "run_times": ["melt and quench of 2 cells with the learned potential PET-MAD, 64 runs (172 atoms): 2,298 to 9,386 s each on 4 vCPUs (AMD EPYC, Intel Xeon).", "r²SCAN relaxation, 128 runs (172 atoms): 112 to 1,208 s each on 16 vCPUs (AMD EPYC, Intel Xeon).", "HSE06 single point, 4 runs (172 atoms): 526 to 946 s each on 16 vCPUs (AMD EPYC, Intel Xeon)."]}